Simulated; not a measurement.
{"formula": "Fr2KV3F12", "space_group": "R-3", "property": "band gap", "method": {"name": "HSE06, without phonons or spin–orbit coupling, but for the values that name the coupling", "program": "dft", "known_error": "In our tests on 44 magnetic insulators of 3d metals, HSE06 missed the measured gap, mostly an edge of absorption, by 0.7 eV on average, and was usually too wide."}, "notes": ["Excitations within a partly filled d shell can absorb light far below this gap.", "That is with the moments along c, and is only an estimate, since a magnet's band edges may be other states in the two methods.", "Coordinates of k are in the reciprocal axes of the conventional cell.", "The remaining notes are on the crystal's structure and ground state.", "Nearly all the compounds of Fr from which the hull is built are copies of like elements' compounds, so a missing competing phase is likelier than usual.", "r²SCAN+U can choose the wrong magnetic order, or give one to a crystal that really has none.", "With a U, an order of the d orbitals can distort a crystal far more than it really does."], "caution": "The crystal's structure or ground state is in some doubt; see the notes after the results.", "structure": {"cell": {"a": 7.539, "c": 18.967}, "sites": [["Fr", "6c", 0, 0, 0.3852], ["K", "3a", 0, 0, 0], ["V", "9d", 0.5, 0, 0.5], ["F", "18f", 0.02, 0.5084, 0.401], ["F", "18f", 0.0789, 0.5443, 0.8266]], "relaxed_in": "r²SCAN+U (U = 1 eV on V)", "starting_structure": "a guess, made by putting other elements into another crystal's structure, with its cell estimated from like compounds, by learned potentials and a fit to DFT's volumes"}, "values": {"band_gap_eV": 3.33, "gap_type": "direct", "valence_top_at": "zone-boundary point k = (0, 0, 1.5)", "conduction_bottom_at": "zone-boundary point k = (0, 0, 1.5)", "least_direct_gap_eV": 3.33, "band_gap_with_spin_orbit_eV": 3.33, "sizes_of_the_largest_moments_within_atomic_spheres_μB": {"V": 1.51}}, "ground_state": {"method": "r²SCAN+U", "program": "dft", "energy_above_hull_meV_per_atom": 0, "band_gap_eV": 1.8, "band_gap_with_spin_orbit_eV": 1.8, "magnetic_order": "ferromagnetic", "kind_of_order_is_decided_in_this_method": false}, "notes_on_the_results": {"notes": ["Both edges belong to the majority spin.", "Spin–orbit coupling doesn't change the gap in r²SCAN+U on this structure, and so is taken not to change HSE06's.", "The remaining notes are on the crystal's structure and ground state.", "The crystal's structure is within 0.1 Å of space group R-3m.", "The crystal's relaxation began in space group R-3m with 18 atoms in the primitive cell, and didn't keep that symmetry.", "The magnetic order is undecided, since the lowest states are too close to rank with confidence."]}, "run_times": {"this_property": ["HSE06 single point with band energies (18 atoms, 3×3×3 k-mesh, bands at 4 k-points, spin-polarised): 48 s on 32 vCPUs (Intel Xeon)."]}}